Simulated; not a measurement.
{"formula": "Ag2Mn2GeS6", "space_group": "C2/m", "property": "lattice thermal conductivity", "of": {"temperature_K": 300}, "method": {"name": "the phonons' Boltzmann equation with three-phonon, four-phonon and isotope scattering but none by spins, and wave-like tunnelling between branches, on forces from r²SCAN", "program": "The DFT code, phono3py 4.13 and FourPhonon 1.3, with our own scripts for the force constants", "known_error": "In our tests near 300 K, some in PBEsol, crystals that were too anharmonic for this method or had imaginary modes came out at 0.3 to 4 times the measured value."}, "notes": ["The crystal is taken as perfectly ordered, and any mixing of its elements on one kind of site, as in a solid solution, would usually lower the conductivity, and greatly if their masses differ widely.", "An element's sites are numbered in the order in which the structure lists them.", "Wavevectors q are in the reciprocal axes of the conventional cell.", "The remaining notes are on the crystal's structure and ground state.", "r²SCAN can choose the wrong magnetic order, or give one to a crystal that really has none."], "caution": "Some of these results are doubtful; see the notes after them.", "structure": {"cell": {"a": 6.373, "b": 10.261, "c": 6.699, "beta": 101.33}, "sites": [["Ag", "4g", 0, 0.1573, 0], ["Mn", "4h", 0, 0.3362, 0.5], ["Ge", "2c", 0, 0, 0.5], ["S", "4i", 0.7068, 0, 0.6958], ["S", "8j", -0.184, 0.1676, 0.2897]], "relaxed_in": "r²SCAN", "starting_structure": "a calculated one from the Alexandria database"}, "values": {"conductivity_W_per_m_K": null}, "ground_state": {"method": "r²SCAN", "program": "dft", "energy_above_hull_meV_per_atom": 61, "magnetic_order": "antiferromagnetic"}, "notes_on_the_results": {"notes": ["The conductivity isn't settled, since at 300 K the calculated widths of its phonons are on average 8.0% of their frequencies, and we trust this perturbation theory only up to 8%. Without four-phonon scattering, whose calculated rates are unsure once they are so high, the mean width would be 3.0%. The fitted force constants give no imaginary phonon.", "The solution itself came to 1.26 W/(m K), as a mean over directions. That and the figures below may be far off, and count as no values. In our tests, crystals that were too anharmonic mostly came out at 0.4 to 0.9 times their measured conductivities, but CuI at 4 times. The force constants were fitted to the forces in 64 randomly displaced supercells, without the long-range forces of Born charges, which couldn't be calculated.", "By direction, the solution came to 1.03 W/(m K) along a, 1.87 along b and 0.99 along c, and its principal values are 0.65, 1.26 and 1.87. The lowest lies 37° from the normal to a and b.", "The forces are those of the antiferromagnetic state that was calculated, at 0 K. Its spins then have less symmetry than the crystal, so the fit averages the force constants over their domains, and misses the harmonic forces by 2.1%. Heat that the spins carry is left out, and so is their scattering of phonons. That scattering would lower the lattice's part, above all where the spins are disordered. In our test at 300 K, MnF₂, MnO and MnTe, and NiO and Fe₂O₃ with a U, came out at 0.7 to 1.4 times their measured conductivities, but Cr₂O₃ at 3.4 times.", "The heat capacity is 1.95 MJ/(m³ K). In displacements as large as classical thermal motion's, the cubic forces are 20% of the harmonic ones. The strongest bonds set that figure, which says little of a loosely held atom. Over all the modes, most of which carry little heat, the phonons' widths are on average 8.0% of their frequencies, and would be 3.0% without four-phonon scattering. Four-phonon collisions make 29% of the scattering of those that carry the heat.", "Half of the heat is carried by phonons below 91 cm⁻¹, and nine tenths below 235, in a spectrum that reaches 352. Half is carried by free paths of over 3.3 nm, in modes that hold 4.6% of the heat capacity. Half is carried by phonons that are faster than 2.1 km/s, and half by those that live longer than 1.5 ps. These medians follow whichever modes still carry the heat, so more scattering can raise them. Those figures are of the mean over directions. In the worst one, half of the heat is carried by modes that hold 3.0% of the heat capacity, and the carriers' velocities have a median component that way of 1.00 km/s, and their lifetimes a median of 1.4 ps. In the best, those are 2.6%, 1.9 km/s and 1.5 ps.", "By frequency, in steps of 50 cm⁻¹ from zero, the shares of the heat are 19, 36, 21, 11, 4 and 5%, with 3% above 300. By branch, counted from the lowest at each wavevector, the first 6 carry 6, 7, 2, 1, 10 and 12%, and the other 27 together 63%.", "These are the 8 modes with the largest shares of the heat on this mesh of 810 wavevectors, each with its number of equivalent wavevectors, its frequency, speed and lifetime, and their joint share: branch 2 at q = (1/9, 1/5, 1/9), ×4, 25 cm⁻¹, 3.0 km/s, 15 ps, 1.8%; branch 2 at q = (0, 1/5, 0), ×2, 18 cm⁻¹, 2.5 km/s, 23 ps, 1.5%; branch 1 at q = (1/9, 0, −1/9), ×2, 17 cm⁻¹, 2.2 km/s, 21 ps, 0.9%; branch 2 at q = (1/9, 0, 1/9), ×2, 23 cm⁻¹, 3.5 km/s, 9.2 ps, 0.8%; branch 1 at q = (1/9, 1/5, 0), ×4, 14 cm⁻¹, 2.2 km/s, 9.3 ps, 0.7%; branch 6 at q = (1/9, 1/5, 4/9), ×4, 57 cm⁻¹, 4.5 km/s, 3.1 ps, 0.7%; branch 7 at q = (0, 1/5, 1/9), ×4, 47 cm⁻¹, 4.1 km/s, 3.6 ps, 0.7%; branch 1 at q = (1/9, 0, 0), ×2, 9 cm⁻¹, 2.2 km/s, 15 ps, 0.7%. The modes nearest Γ also stand for the longer waves that the mesh misses, so their shares, and those of the lowest frequencies, depend on the mesh. The four-phonon rates are sampled at random, so the lifetime and share of a mode that is scattered mostly that way can be far off.", "It would be 65% higher without four-phonon scattering, the same with one isotope of each element, and the same by relaxation times. The rise without four-phonon scattering is more than those collisions' share suggests, partly since it rests on modes with little other scattering, which are sampled coarsely. Tunnelling between modes gives 23% of it, or 0.29 W/(m K), which is left out of the shares of the heat above. Our own correction for the longest sound waves, which phono3py's mesh samples poorly, gives 3% of the conductivity. In grains of 100 nm, whose walls scatter every phonon, it is 1.20 W/(m K), or 95% as much. That includes 0.29 W/(m K) of tunnelling, which was calculated again with the walls' scattering added to the modes' widths. Of the heat in those grains, tunnelling aside, half is carried below 94 cm⁻¹ and nine tenths below 238, and the lowest three branches carry 12%. With tunnelling, the conductivity within such a grain is 0.99 W/(m K) along a, 1.79 along b and 0.94 along c. Tunnelling isn't calculated again for the mean values without four-phonon scattering and with one isotope of each element, but is held at 0.29 W/(m K).", "By the fitted force constants, the lowest optical mode at Γ is 34 cm⁻¹, moving the atoms mostly along b, with 63% of its kinetic energy on Ag, 19% on S (12% on S2) and 12% on Mn; and the lowest mode of the waves that double the cell, at q = (0, 0, 1/2), is 23 cm⁻¹, moving the atoms mostly along a, with 45% of its kinetic energy on S (30% on S2 and 15% on S1), 28% on Mn and 26% on Ge. Under 40 cm⁻¹ the fit can be off by tens of cm⁻¹, and can hide a weak instability. A mode can be low because its atoms are heavy, so these shares needn't show which atom is held most loosely.", "At 300 K its phonons are strongly damped. Heat then also shifts their frequencies, which is left out, and can change the value by a third or more.", "A separate calculation of its harmonic spectrum, by frozen waves, found no imaginary mode at its own wavevectors.", "The remaining notes are on the crystal's structure and ground state.", "The crystal's relaxation moved far from the starting structure.", "Without a U, the gap in r²SCAN of a compound with moments on an open d shell can be several times too narrow."]}, "run_times": {"this_property": ["Drawing of randomly displaced supercells: 2 s on 4 vCPUs (AMD EPYC).", "r²SCAN single point, 68 runs (spin-polarised): from 49 s (66 atoms, 12 k-points) to 4.3 min (110 atoms, 24 k-points) on 16 vCPUs (AMD EPYC), summing to 2.3 h.", "PBEsol+U single point, 4 runs (22 atoms, spin-polarised): from 14 s (12 k-points, light settings) to 26 s (24 k-points) on 4 vCPUs (AMD EPYC), summing to 80 s.", "PBEsol+U single point (22 atoms, 240 k-points, spin-polarised): 46 s on 16 vCPUs (AMD EPYC).", "PBEsol+U search for the lowest filling of the orbitals, 2 runs (22 atoms, 8 k-points, spin-polarised, light settings): 20 to 25 s each on 4 vCPUs (AMD EPYC).", "PBEsol+U relaxation, 2 runs (22 atoms, spin-polarised): 36 s (60 k-points, 8 steps) and 44 s (100 k-points, 4 steps) on 16 vCPUs (AMD EPYC).", "PBEsol+U single point with band energies (22 atoms, 240 k-points, bands at 298 k-points, spin-polarised): 1.9 min on 16 vCPUs (AMD EPYC).", "phono3py and FourPhonon, phonon Boltzmann transport with three-phonon scattering and randomly sampled four-phonon processes, after a fit of force constants to given forces (11 atoms, 810 three-phonon q-points): 5.2 min on 16 vCPUs (AMD EPYC).", "Together these used 40 vCPU-hours."]}}